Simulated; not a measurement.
{"step": "SiH2I2* → SiHI2* + H*", "covered_by": "tmm*, 2 in the cell, or 2.1 a nm²", "abbreviations": {"tmm": "trimethylenemethane, C4H6"}, "face": "CsCl-type RuSi(110)", "about": "Part of a network of reactions for the thermal atomic layer deposition of RuSi on itself. The slab was cut from the crystal at rev-vdW-DF2's lattice (a = 2.931 Å), and is 6.3 Å thick, with its lowest 50% of atoms held and Ru and Si outermost. In rev-vdW-DF2 it had the lowest surface energy of 8 endings of 5 low-index faces that aren't polar, each in its smallest cell, at chemical potentials midway between those of the film's equilibria with its two neighbouring solids. In rev-vdW-DF2's tests of this slab with Cl, CO and an adatom, a finer k-mesh than the energies' moved an energy of adsorption by up to 0.03 eV (1.5%), a wider cell (where the site was the same) by 0.02 eV (1.1%), and more held layers by 0.04 eV (2.2%), where the percentages are of those energies' mean size. The film is taken to be this form of the crystal, though it may grow in another, or be amorphous.", "method": "Plane-wave PAW DFT in our DFT code. rev-vdW-DF2 made the structures and vibrations, from starts that learned potentials proposed, and r²SCAN+rVV10, optB88-vdW and RPBE are single points on those structures. optB88-vdW is close kin to rev-vdW-DF2, so their agreement shows little. RPBE has no dispersion, so it binds large fragments too weakly, to the slab and to each other. A star marks what is adsorbed. Energies are electronic, with no zero-point energy unless they say so. PET-MAD ran with D3 dispersion. The slab is Ru32Si32, with its lowest 32 atoms held, in a cell of 0.97 nm² by 22.5 Å, with a dipole correction. Its k-mesh is 2×2 shifted for structures and 3×3 for energies, which are extrapolated from a Gaussian smearing of 0.2 eV. Each energy had a search for lower electronic states. rev-vdW-DF2's also tested for a magnet, and the other methods have spin only where it found one. In a bond or a structure the slab's atoms are marked (s) and the layer's (l), and z is from the slab's highest atom under the layer alone. Atoms count as bonded within 1.22 times the sum of their covalent radii plus 0.1 Å, and hollows of different stacking aren't told apart. Wavenumbers are with the slab held still, so by the reduced mass the stretch of a bond to one of its atoms is too low, by up to about half where that atom is much the lighter. The layer is held still too, so the stretch of a heavy atom's bond to one of its light atoms can be several times too low. The layer's copies are spectators, and whatever the equation names is added to them. Every structure has that same count, which stay whole on the slab but are arranged anew, and its energy is taken against the layer alone, as its own search arranged it, which needn't be the lowest way. What is added can squeeze the spectators into the rest of a small cell, which can cost more than on a wide face at this coverage. Only a metal atom that is added, bare or in a complex, may bond to spectators, and not if one of its ligands is their like. Any other bond to one counts as another species, and so as another step. Whether such a layer would form, or last at a process's temperature, isn't tested here. Each reactant and product is at its lowest found, in a cell of its own with the whole layer. But SiH2I2* was sought by landing the free molecule, so a lower form may lie behind a barrier. A path may pass through such a form, and the values still count from the given one.", "the_layer_alone_in_rev-vdW-DF2": {"copies_by_their_bonds": {"C to 1 Ru (×2); C to 1 Si": 2}}, "search": "The learned potential PET-MAD began 18 scans and 40 guesses with the bonds half made, tried tops in 64 further arrangements of the spectators, and refined the lowest. DFT tried 1 of its lowest paths, and a lower one may exist. Moves between sites, of the spectators too, are taken to be faster than the step.", "known_errors": ["Against 15 barriers of small molecules on Ru, Rh, Ir and NiAl, derived from measurements (three are those of functionals that match molecular beams, one of them RPBE), the mean absolute error was 0.41 eV (46% of the mean size) in rev-vdW-DF2, 0.50 (55%) in r²SCAN+rVV10, 0.35 (39%) in optB88-vdW and 0.16 (18%) in RPBE. On average rev-vdW-DF2 put the 7 from the gas 0.56 eV (77%) too low, the 5 splittings on the surface 0.29 eV (31%) too low and the 3 recombinations 0.28 eV (22%) too high. In rev-vdW-DF2, 29 differences between them of over 0.2 eV (0.87 on average) were 58% off, and 86% had the right sign. So rev-vdW-DF2 missed our pass mark (0.2 eV and 25%, with differences under 50% off and 85% right in sign). RPBE met it. Trends between faces are barely tested. No measured case had a halogen, a precursor or a large ligand, or was on Mo or a silicide.", "That check is of clean faces. Among spectators only two values were checked, water's binding among O on Ru and CO's barrier to burning among O on Rh (with 0.44 of a layer, against the measured 0.5), and the mean absolute error was 0.18 eV (20% of the mean size) in rev-vdW-DF2, 0.33 (37%) in r²SCAN+rVV10, 0.18 (21%) in optB88-vdW and 0.27 (30%) in RPBE. These are too few for a pass.", "A lower arrangement may exist. A fragment that is no step's reactant has seldom had such a start.", "Of 161 random states and tops on covered faces, a search twice as long from another seed found one lower by over 0.1 eV for 29 (18%), by 1.12 eV at most, and only a higher one for 25. It found one for 1 of the 2 that had none.", "In 14 random cases with no spin in the narrower cells, VASP's r²SCAN+rVV10 gave the saddles' heights over their two ends within 0.008 eV of this program's on average (1.0% of their mean size), and 0.04 eV at worst."], "outcome": "The top is a saddle that was converged on DFT's forces, with a negative curvature along its mode. DFT relaxations from its two sides gave the structures before and after it. Those could stop at 0.05 eV/Å, so either may be a shelf and no true minimum.", "top_above_the_reactants_eV": {"covered": {"rev-vdW-DF2": 0.11, "r²SCAN+rVV10": 0.13, "optB88-vdW": 0.11, "RPBE": 0.11, "range": "0.02 eV, 17% of their mean size (0.02 eV without RPBE)"}, "clean": {"rev-vdW-DF2": 0.24, "r²SCAN+rVV10": 0.28, "optB88-vdW": 0.27, "RPBE": 0.31}}, "top_above_the_free_molecule_eV": {"covered": {"rev-vdW-DF2": -1.26, "r²SCAN+rVV10": -1.34, "optB88-vdW": -1.23, "RPBE": 0.32, "range": "1.66 eV, 160% of their mean size (0.11 eV without RPBE)", "signs": "differ, but only by RPBE's"}, "clean": {"rev-vdW-DF2": -1.64, "r²SCAN+rVV10": -1.81, "optB88-vdW": -1.46, "RPBE": -0.49}}, "top_above_the_products_eV": {"covered": {"rev-vdW-DF2": 1.13, "r²SCAN+rVV10": 1.22, "optB88-vdW": 1.12, "RPBE": 1.22, "range": "0.10 eV, 9% of their mean size (0.10 eV without RPBE)"}, "clean": {"rev-vdW-DF2": 0.75, "r²SCAN+rVV10": 0.71, "optB88-vdW": 0.81, "RPBE": 0.53}}, "reaction_energy_eV": {"covered": {"rev-vdW-DF2": -1.01, "r²SCAN+rVV10": -1.08, "optB88-vdW": -1.01, "RPBE": -1.11, "range": "0.10 eV, 10% of their mean size (0.07 eV without RPBE)", "signs": "agree"}, "clean": {"rev-vdW-DF2": -0.5, "r²SCAN+rVV10": -0.43, "optB88-vdW": -0.54, "RPBE": -0.22}}, "rise_of_the_top_from_the_clean_face_eV": {"rev-vdW-DF2": 0.38, "r²SCAN+rVV10": 0.47, "optB88-vdW": 0.22, "RPBE": 0.81, "range": "0.59 eV, 126% of their mean size (0.25 eV without RPBE)", "signs": "agree"}, "entrance": "PET-MAD pressed the molecule through the layer onto the slab and lifted it off in several ways, and DFT relaxed only the highest point of the lowest one or two, with the height of its centre held and springs that keep its bonds from stretching far, which can raise it. A point whose layer then moved by over 0.8 Å is passed over, so the easiest way in may be lower. It lay 3.0 Å from the slab, and at -0.54 eV against the free molecule in rev-vdW-DF2. So no clear barrier over the gas was seen, but the potential may hide one further in. The layer moved by up to 0.5 Å in that relaxation, so a point further in may lie higher.", "rates": {"about": "By transition-state theory, at kT/h over the highest in free energy of the top and the two sides, with no tunnelling, diffusion or count of equivalent paths. Where two fragments meet, a constant is per site, and is to be multiplied by both coverages. The adsorbate's atoms vibrate harmonically on a rigid slab, with imaginary modes and those under 50 cm⁻¹ raised to that, which understates the entropy of what is loosely bound. They leave out the layer's own vibrations and the entropy of its arrangements.", "°C": [200, 300, 400], "forward": {"rev-vdW-DF2_zero_point_change_to_the_top_eV": -0.04, "rev-vdW-DF2_prefactor_over_the_top_at_300_°C_per_s": "8.8e+12", "log10_rate_constant_per_s": {"rev-vdW-DF2": [12.2, 12.3, 12.4], "r²SCAN+rVV10": [12.0, 12.2, 12.3], "optB88-vdW": [12.2, 12.3, 12.4], "RPBE": [12.2, 12.4, 12.5], "range": [0.2, 0.2, 0.2], "range_without_RPBE": [0.2, 0.1, 0.1]}}, "backward": {"rev-vdW-DF2_zero_point_change_to_the_top_eV": -0.04, "rev-vdW-DF2_prefactor_over_the_top_at_300_°C_per_s": "3.4e+12", "log10_rate_constant_per_s": {"rev-vdW-DF2": [1.0, 3.0, 4.4], "r²SCAN+rVV10": [0.0, 2.2, 3.8], "optB88-vdW": [1.0, 3.0, 4.5], "RPBE": [-0.1, 2.1, 3.7], "range": [1.1, 0.9, 0.8], "range_without_RPBE": [1.0, 0.8, 0.7]}}, "from_the_gas": {"about": "Of an ideal gas that is trapped at every collision, and then either leaves or takes this step, on 15 sites a nm². It assumes a free way to where the path begins, which may be a ready hole in the layer, so the real chance may be orders of magnitude lower.", "collisions_per_site_and_s_at_10_Pa": [4800.0, 4400.0, 4000.0], "log10_chance_per_collision_if_the_way_in_is_free": {"rev-vdW-DF2": [0.0, 0.0, 0.0], "r²SCAN+rVV10": [0.0, 0.0, 0.0], "optB88-vdW": [0.0, 0.0, 0.0], "RPBE": [-7.8, -7.1, -6.6], "range": [7.8, 7.1, 6.6], "range_without_RPBE": [0.0, 0.0, 0.0]}}}, "in_rev-vdW-DF2": {"apart": {"SiH2I2*": "Si to 2 Ru; H to 1 Ru (×2)", "H*": "H to 1 Ru", "SiHI2*": "Si to 1 Ru; I to 1 Ru"}, "along_the_path": {"before": {"eV_against_the_top_on_the_structures_mesh": -0.11, "parting_Si2–H3_Å": 1.79, "bonded": "Si to 2 Ru; H to 1 Ru (×2)"}, "top": {"eV_against_the_top_on_the_structures_mesh": 0.0, "parting_Si2–H3_Å": 2.75, "bonded": "Si to 2 Ru; H to 1 Ru and 1 Si; H to 1 Ru"}, "after": {"eV_against_the_top_on_the_structures_mesh": -0.02, "parting_Si2–H3_Å": 3.01, "bonded": "Si to 2 Ru; H to 2 Ru and 1 Si; H to 1 Ru"}}, "at_the_top": {"bonds_to_the_slab_Å": {"Si2–Ru(s)": [2.37, 2.49], "H3–Ru(s)": [1.72], "H3–Si(s)": [1.82], "H4–Ru(s)": [1.74]}, "own_bonds_Å": {"I1–Si2": 2.56, "Si2–H4": 1.71, "Si2–I5": 2.54}, "bader_charge_e": -0.39, "bader_charges_e": {"I1": -0.43, "Si2": 1.21, "H3": -0.29, "H4": -0.44, "I5": -0.44}, "work_function_eV": {"the_layer_alone": 4.26, "with_it": 4.75}, "wavenumbers_cm-1": "181i 28 46 57 67 76 111 247 297 372 501 677 1077 1493 1549", "to_the_nearest_spectators_Å": ["I1–H(l) 2.78", "I1–H(l) 3.05"], "structure_Å": "I1 0.00 0.00 3.42; Si2 -0.81 1.69 1.67; H3 0.03 4.13 0.72; H4 -2.17 0.70 1.37; I5 -1.91 3.32 3.29; Ru(s) 0.08 2.72 -0.27; Ru(s) -1.76 0.53 -0.31; Si(s) -0.98 5.26 -0.30; H(l) 2.55 -0.15 2.33; H(l) -2.50 -1.34 2.30"}}, "notes": ["On the clean face, the saddle's mode hardly changes the reacting Si–H distance, so it's mainly another motion, such as a turn, a slide or an approach to the slab.", "In RPBE the reactant lies above the free molecule at this structure, so barriers and rates from that state mean little there."], "doubts": ["Some of these results are doubtful; see the notes after them."], "notes_on_the_results": {"doubts": ["SiH2I2*, with the layer, moves an atom of the slab by about 0.76 Å, so it doesn't simply lie on the face as that was cut.", "On PET-MAD 21 of 56 starts of SiH2I2* broke up, so it may split where it reaches the slab, as most of those starts put it in a ready hole in the layer. Its state is only the lowest that stayed whole.", "On PET-MAD 80 of 112 starts of SiH2I2* on the clean face broke up, so it may split as it lands. Its state is only the lowest that stayed whole.", "The top, with the layer, moves an atom of the slab by about 0.76 Å, so it doesn't simply lie on the face as that was cut.", "In rev-vdW-DF2 the minimum just after the top is shallow, and lies about 1.11 eV above the products' own states. The way on from there wasn't followed, so the barrier may be too low."]}, "run_times": ["a search for a fragment's layers with the learned potential PET-MAD (124 atoms): 1,858 s on 16 vCPUs (AMD EPYC).", "anneals by molecular dynamics, and relaxations with a learned potential, and not DFT (84 atoms): 142 s on one shared H100.", "relaxations with a learned potential, and not DFT (84 atoms): 1 s on one shared H100.", "rev-vdW-DF2 relaxation of a slab in our DFT code, 5 runs (84 atoms): 88 to 119 s each on 16 vCPUs (AMD EPYC, Intel Xeon).", "rev-vdW-DF2 single point on a slab in our DFT code, with a search for lower electronic states, 4 runs (84 to 89 atoms): 29 to 270 s each on 16 vCPUs (AMD EPYC, Intel Xeon).", "a search for a fragment's poses with the learned potential PET-MAD (69 atoms): 579 s on 16 vCPUs (Intel Xeon).", "a search for a step's saddles with the learned potential PET-MAD, 2 runs (69 to 89 atoms): 486 to 819 s each on 16 vCPUs (AMD EPYC, Intel Xeon).", "a search for a fragment's poses among spectators with the learned potential PET-MAD (89 atoms): 649 s on 16 vCPUs (Intel Xeon).", "rev-vdW-DF2 search for a saddle and its ends in our DFT code, with the learned potential PET-MAD choosing the steps (89 atoms): 338 s on 16 vCPUs (Intel Xeon).", "r²SCAN+rVV10 single point on a slab in our DFT code, with a search for lower electronic states, 2 runs (84 to 89 atoms): 74 to 123 s each on 16 vCPUs (AMD EPYC, Intel Xeon).", "optB88-vdW single point on a slab in our DFT code, with a search for lower electronic states, 2 runs (84 to 89 atoms): 29 to 98 s each on 16 vCPUs (AMD EPYC, Intel Xeon).", "RPBE single point on a slab in our DFT code, with a search for lower electronic states, 2 runs (84 to 89 atoms): 23 to 109 s each on 16 vCPUs (AMD EPYC, Intel Xeon).", "rev-vdW-DF2 force constants of an adsorbate by finite differences in our DFT code (89 atoms): 246 s on 16 vCPUs (AMD EPYC)."]}